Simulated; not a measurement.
{"formula": "Ba2SiSe4", "space_group": "P2_1/m", "property": "point defect", "of": {"defect": "P on Si's site"}, "method": {"name": "HSE06 supercell at one k-point, with the atoms held where r²SCAN+rVV10 left them after a search in PBEsol, and corrected for its size", "program": "VASP 6.6.1, with our DFT code for the band gap and the permittivities, and pydefect 0.10.1 for the correction", "known_error": "Twenty donors' levels were 0.13 eV from measured ones on average, but the eight deeper than 0.1 eV were 0.3 off and the worst 1.2."}, "notes": ["Charges from +1 to −3 were calculated, in a supercell of 56 atoms whose images lie 11.8 Å apart. There, at one mean-value k-point, away from Γ, VASP relaxed 19 defect structures with PBEsol, and then, with r²SCAN+rVV10, the best at each charge that the defect held. A relaxation stops, often at its first step in the second functional, once it is predicted to gain under 4 meV more in the first or 8 meV in the second, and that gain is counted. One that runs out of steps may have up to 50 meV left. The size correction (after Kumagai and Oba) uses a static permittivity of 10.3 to 18.2 by axis.", "Only the nearest neighbours are listed, so longer bonds may be left out.", "The remaining notes are on the crystal's structure and ground state.", "The gap in r²SCAN+rVV10 is typically 20 to 30% too narrow, by our tests."], "caution": "Some of these results are doubtful; see the notes after them.", "structure": {"cell": {"a": 6.878, "b": 7.03, "c": 9.194, "beta": 109.24}, "sites": [["Ba", "2e", 0.2088, 0.25, 0.0415], ["Ba", "2e", 0.2956, 0.25, 0.5813], ["Si", "2e", 0.8007, 0.25, 0.2148], ["Se", "2e", 0.589, 0.25, 0.3595], ["Se", "2e", 0.6444, 0.25, 0.9534], ["Se", "4f", 0.0112, 0.5052, 0.277]], "relaxed_in": "r²SCAN+rVV10", "starting_structure": "a calculated one from the Materials Project"}, "values": {"host_band_gap_eV": 3.25, "stable_charges": null, "transition_levels": [{"charges": "+1/-1", "above_valence_band_eV": 1.86, "below_conduction_band_eV": 1.39}, {"charges": "-1/-3", "above_valence_band_eV": null, "below_conduction_band_eV": null}]}, "ground_state": {"method": "r²SCAN+rVV10", "program": "our DFT code", "energy_above_hull_meV_per_atom": 0, "magnetic_order": "none"}, "notes_on_the_results": {"notes": ["VASP then ran HSE06 on five of the defect's structures and on the perfect cell, with the atoms held. Those are the states that were stable in r²SCAN or might become so, and the hybrid hasn't tested any other charge. The valence-band top is the perfect cell's highest level, moved by r²SCAN's step from its k-point to the true top, and the gap of 3.2 eV is HSE06's by our DFT code.", "The study in r²SCAN has these doubts. At a charge of −3, but for the move of the conduction-band bottom to HSE06's, electrons are bound hardly more deeply than in the perfect crystal, if at all, and may lie on the host. So that charge isn't counted. Whether a charge more negative than −1 is stable isn't known, since that turns on an energy that this method can't give. The hybrid ran only on its structures, so a level beside a charge of −3 isn't settled here either.", "As the Fermi level rises through the gap, the defect's charge seems to go from +1 to −1, then −3. (+1/−1) lies 1.86 eV above the valence-band top and 1.39 eV below the conduction-band bottom. It takes more than one electron at once (negative U), and there the charge 0 lies 0.10 eV higher. (−1/−3) isn't settled, and came out 2.65 eV above the valence-band top and 0.60 eV below the conduction-band bottom. It takes more than one electron at once (negative U), and there the charge −2 lies 0.39 eV higher.", "Counting from the valence-band top, the study from r²SCAN+rVV10's energies, in the same gap, has (+1/−1) at 1.76 eV; (−1/−3) at 2.64 eV. Not all of that study's levels are settled.", "At a charge of +1, it has 4 Se at 2.20 Å, where Si had 4 Se at 2.26 to 2.29 Å. At a charge of −1, it has 4 Se at 2.27 to 2.67 Å, where Si had 4 Se at 2.26 to 2.29 Å, and lies 0.3 Å off the site. At a charge of −3, it has 2 Se at 2.29 Å, where Si had 4 Se at 2.26 to 2.29 Å (of which 2 Se are now 3.10 to 3.77 Å away), and lies 1.1 Å off the site, and 2 Se atoms have moved 0.9 to 1.0 Å away from the defect's site.", "HSE06 often makes so wide a gap too narrow, by a few tenths of an eV or, in the widest, by over 2 eV, so levels may lie further from one edge or both than is given, and one just inside the true gap may be missed.", "The remaining notes are on the crystal's structure and ground state.", "Learned potentials relaxed some other structures of this formula and put them higher, and DFT didn't calculate them, so one may still be lower."]}, "run_times": {"this_property": ["Our DFT code, r²SCAN single point, 2 runs (14 atoms): 5 s (24 k-points) and 21 s (96 k-points) on 4 vCPUs.", "Our DFT code, r²SCAN single point with band energies, 4 runs (14 atoms): from 14 s (24 k-points, bands at 11 k-points) to 31 s (24 k-points, bands at 75 k-points) on 4 vCPUs, summing to 90 s.", "Our DFT code, HSE06 single point with band energies (14 atoms, 24 k-points, bands at 1 k-point): 2.8 min on 16 vCPUs (AMD EPYC).", "Our DFT code, r²SCAN DFPT Γ-point phonons, permittivity and Born charges with their ground state (14 atoms, 36 k-points, 96-point k-mesh for the density and further k-points of its own for the field's response): 2.9 min on 16 vCPUs (AMD EPYC).", "pydefect, finite-size charge corrections, 24 runs: 2 to 3 s each on 4 vCPUs (AMD EPYC), summing to 55 s.", "Its runs, timed or not, include those on the perfect crystal, and the semilocal search for the defect's structures."]}}